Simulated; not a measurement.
{"formula": "Pd2AgGe4", "space_group": "R-3m", "property": "optical response and colour of a metal", "method": {"name": "r²SCAN", "program": "dft", "known_error": "In our tests on 21 metals, its reflectance near 633 nm missed the measured one by 4 percentage points in the median, but by 19 to 28 in copper, TiN and AuAl₂, and in an earlier test by 38 in VN."}, "notes": ["The spectrum is that of independent particles, without local fields or spin–orbit coupling. The free electrons' damping isn't calculated, but taken as 0.1 eV. The transitions between bands are smeared by 0.1 eV, and their lifetimes, which would smooth peaks and dips, are left out.", "A reflectance is a flat surface's at normal incidence, and the colour is that of its mirror reflection in daylight. They and ε are means over polarisations. The film is free-standing and has that mean ε, and the sunlight is AM1.5G. The sphere is far smaller than the wavelength, and a value for a range is a mean over photon energy.", "The lowest plasmon is taken as the first energy at which ε₁ rises through zero with an ε₂ under 2, or under 5 if that zero is sharp. The strongest peak of energy loss can lie far higher. Over 8 eV ε₁ often grazes zero, so the plasmon can be many eV wide, and another zero could have counted. Its energy hasn't been tested against measurement."], "structure": {"cell": {"a": 4.05, "c": 27.055}, "sites": [["Pd", "6c", 0, 0, 0.1014], ["Ag", "3a", 0, 0, 0], ["Ge", "6c", 0, 0, 0.197], ["Ge", "6c", 0, 0, 0.3899]], "relaxed_in": "r²SCAN", "starting_structure": "a guess, made by putting other elements into a known structure and scaling its cell"}, "values": {"unscreened_plasma_energy_of_free_electrons_eV": 6.03, "least_unscreened_plasma_energy_over_polarisations_eV": 4.88, "polarisation_of_plasmon_and_onset": "across c", "lowest_plasmon_eV": 16.12, "interband_onset_eV": null, "reflectance_percent": {"450 nm": 66, "550 nm": 64, "633 nm": 65, "650 nm": 67}, "permittivity_at_633_nm": {"ε1": -10, "ε2": 18}, "interband_ε2": {"0.5 eV": 91, "0.75 eV": 45, "1 eV": 43, "1.25 eV": 42, "1.5 eV": 28, "2 eV": 18, "3 eV": 10, "5 eV": 6.0}, "plasmonic_quality_−ε1/ε2_at_633_nm": 0.59, "colour_CIELAB": {"L*": 84, "a*": 0, "b*": -1, "C*": 1}, "sunlight_absorbed_by_an_opaque_piece_percent": 29, "daylight_through_a_10_nm_film_percent": 22, "width_of_hyperbolic_range_eV": 0.0, "absorption_of_a_small_sphere_in_water_um2_per_um3": {"400 to 700 nm": 15, "700 to 1350 nm": 3.3}, "mean_interband_ε2_from_800_to_2500_nm": 46}, "ground_state": {"method": "r²SCAN", "program": "dft", "energy_above_hull_meV_per_atom": 176, "magnetic_order": "none"}, "notes_on_the_results": {"notes": ["The free electrons' plasma energy is 6.03 eV (6.5 across c and 4.9 along c). The plasmon is given for light polarised across c, where the crystal conducts best. With the transitions between bands, the lowest plasmon lies at 16.12 eV, where that polarisation's ε₁ rises through zero and ε₂, with the free electrons' part, is 0.82.", "For light polarised across c, the ε₂ of the transitions between bands is already over 1 at 0.3 eV, the lowest energy that is looked at, so no onset is given. A clear window, in which it stays under 1 just above the plasmon, is looked for only where the plasmon lies under 5 eV.", "At 633 nm, by axis, ε is −13 + 17i across c and −4.3 + 18i along c. Depending on the polarisation, it reflects 70% across c and 57% along c, a contrast of 12 points by the unrounded values.", "The absorption of a small sphere of it in water has no strong, clear peak between 0.5 and 5 eV, but rises to 82 μm² per μm³ by 5 eV. The sphere's plasmon needs ε₁ near −3.5 and a small ε₂."]}, "run_times": {"this_property": ["r²SCAN single point with independent-particle optics (7 atoms, 578 k-points, 289-point k-mesh for the optics, 105 bands, k·p interpolation between the k-points): 70 s on 4 vCPUs (AMD EPYC)."]}}